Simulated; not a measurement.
{"material": "an amorphous solid of 25.8% H, 43.4% N, 30.8% Si by atoms, at 2.3 g/cm³", "nominal_atomic_percent": {"H": 25.8, "N": 43.4, "Si": 30.8}, "how_its_cells_were_made": "Learned potentials (NEPs) cooled 6 melts of about 123 atoms (starting temperature 4000 K) at 8.8 K/ps, at the stated density. Of several coolings of each, the amorphous one of lowest energy was annealed by the learned potential PET-MAD. The amorphous ones were 3 from NEP89 and 3 from the NEP fitted to PBEsol. VASP, in r²SCAN+rVV10 without spin, then relaxed each glass's atoms at 0 K. Springs hindered gas molecules from forming while it was hot. The density is an input. So fast a quench leaves far more dangling bonds than a real film has, and the composition may really crystallise or unmix.", "remarks": ["The cells together hold free molecules, which a real film might lose: 1 H3N."], "cell": "Number 1 of 5. One cell's values scatter about the glass's.", "atoms_in_the_cell": {"H": 32, "N": 54, "Si": 38}, "structure": {"method": "A learned potential's quench, last relaxed in r²SCAN+rVV10 by our DFT code.", "cubic_cell_side_angstrom": 11.024, "positions_angstrom": {"H": [[2.78, 6.34, 2.33], [2.12, 10.54, 5.25], [9.72, 1.82, 9.7], [3.75, 9.75, 10.37], [8.15, 10.45, 9.83], [9.17, 4.05, 9.08], [3.37, 7.36, 9.87], [3.58, 10.81, 9.16], [2.72, 3.52, 7.68], [7.7, 8.48, 6.45], [7.77, 8.14, 9.28], [6.17, 9.99, 10.86], [4.64, 6.86, 8.98], [10.18, 5.19, 6.98], [5.6, 8.58, 10.27], [11.0, 2.36, 8.83], [7.04, 1.68, 7.25], [3.71, 9.13, 1.45], [6.13, 2.92, 8.39], [1.91, 1.84, 9.2], [4.83, 1.19, 10.62], [4.58, 9.55, 6.71], [6.76, 10.4, 6.96], [5.01, 4.13, 8.36], [10.02, 0.82, 0.76], [8.07, 1.41, 0.9], [1.11, 8.52, 5.71], [3.27, 1.49, 6.81], [7.59, 4.63, 9.0], [8.94, 5.49, 5.13], [6.77, 8.58, 0.41], [4.92, 10.48, 1.71]], "N": [[2.36, 6.63, 6.84], [10.32, 9.43, 4.05], [5.4, 1.86, 0.12], [8.51, 4.74, 9.46], [8.79, 0.45, 5.62], [0.74, 2.61, 1.6], [3.56, 10.72, 10.17], [4.81, 3.69, 4.9], [1.04, 4.6, 10.61], [2.33, 0.34, 1.62], [10.2, 9.52, 7.01], [2.18, 2.06, 10.17], [9.85, 9.28, 1.15], [5.74, 3.68, 8.92], [10.43, 2.54, 9.64], [3.91, 4.34, 10.94], [10.89, 2.45, 5.52], [2.48, 4.26, 8.38], [2.77, 9.32, 3.99], [3.93, 6.67, 4.55], [1.36, 10.9, 5.88], [3.95, 7.59, 9.07], [2.66, 2.24, 6.49], [0.78, 10.49, 10.45], [10.57, 6.68, 1.97], [8.12, 5.11, 2.67], [5.71, 8.99, 4.09], [2.2, 1.94, 4.08], [6.5, 2.42, 2.66], [1.81, 9.04, 8.12], [9.66, 3.71, 0.9], [6.71, 4.13, 0.56], [8.67, 7.79, 8.9], [5.06, 0.17, 2.42], [8.07, 8.64, 5.52], [5.04, 5.11, 2.46], [3.63, 2.76, 2.08], [10.9, 4.42, 3.58], [8.15, 7.92, 2.89], [6.12, 0.94, 4.87], [9.15, 10.49, 9.63], [0.1, 5.01, 6.69], [2.12, 4.48, 5.14], [1.13, 6.87, 4.22], [1.26, 8.76, 2.18], [0.91, 7.66, 10.64], [7.92, 3.16, 5.15], [2.28, 5.45, 2.16], [6.59, 6.26, 4.71], [7.8, 10.68, 2.89], [8.45, 6.32, 0.35], [9.37, 2.0, 3.19], [4.09, 8.71, 6.42], [6.44, 9.05, 10.59]], "Si": [[0.86, 9.56, 6.76], [0.14, 8.08, 1.15], [6.59, 4.3, 2.33], [3.18, 3.12, 5.06], [8.3, 4.58, 0.27], [6.31, 2.8, 4.45], [5.15, 5.41, 4.19], [1.41, 5.5, 7.76], [2.51, 3.84, 10.03], [10.16, 10.59, 0.03], [2.64, 9.75, 2.28], [0.72, 5.8, 2.91], [2.41, 6.18, 5.18], [5.05, 1.77, 1.8], [0.98, 8.59, 3.89], [0.49, 6.09, 9.87], [2.17, 0.43, 10.9], [10.34, 3.22, 2.44], [9.37, 9.79, 5.5], [9.06, 9.4, 2.72], [2.14, 1.9, 2.37], [7.76, 4.88, 4.43], [8.01, 1.33, 2.36], [3.1, 7.96, 7.61], [9.18, 6.44, 9.82], [8.81, 6.56, 2.03], [0.81, 9.01, 9.53], [9.73, 9.16, 8.65], [0.08, 3.24, 0.07], [5.44, 3.51, 10.6], [3.64, 4.47, 1.67], [7.1, 7.87, 4.31], [7.15, 0.61, 6.23], [9.27, 2.0, 4.96], [1.34, 1.52, 5.53], [6.15, 10.65, 3.66], [0.4, 4.12, 5.23], [4.15, 8.43, 4.69]]}}, "density": {"method": "It's an input.", "g_per_cm3": 2.3}, "pressure": {"method": "The static pressure at that density, in r²SCAN+rVV10 by our DFT code.", "known_error": "It was within 1.5 GPa of VASP's in 19 films. It depends on the quench, and isn't a prediction of a deposited film's stress.", "gpa": -3.6}, "thermal_conductivity": {"method": "Calculated by the harmonic theory of Allen and Feldman, in r²SCAN+rVV10 without spin, by our plane-wave PAW DFT code. That relaxed the cell's atoms again at its volume, to 0.003 eV/Å, and found its force constants by perturbation theory, at 500 eV and the k-point (¼, ¼, ¼). They were interpolated to 4×4×4 wavevectors, with the long-ranged forces of the Born charges. A mode's diffusivity sums its couplings to the others by the heat flux, and we gave that sum's delta function a Gaussian's standard deviation of 1.7 meV, which is four spacings of the lower half of the modes. The modes have Bose–Einstein statistics, and the structure is frozen at every temperature. Anharmonicity, the long free paths of sound waves, any electrons' heat and a film's interfaces are left out.", "known_error": "It failed its check, and can read far too low. For 17 films of silicon nitride, silicon and carbon at room temperature, it gave a median 0.7 of the measured value, and 0.4 to 1.0 for eight in ten. It told them apart no better than one constant does. Hydrogenated silicon came out at a third of the measured value, and a bulk diamond-like carbon at under a tenth. Three carbon films read 0.8 to 1.5 at room temperature, and 0.4 to 0.9 at 100 K.", "cautions": ["Some of these results are doubtful; see the notes after them."], "at_300_k_w_per_m_k": 0.923, "along_x_y_and_z_at_300_k_w_per_m_k": [1.04, 1.03, 0.703], "by_temperature_w_per_m_k": {"100 K": 0.36, "150 K": 0.56, "200 K": 0.716, "250 K": 0.833, "300 K": 0.923, "400 K": 1.04, "500 K": 1.12, "600 K": 1.17}, "notes_on_the_results": {"cautions": ["In this cell, halving or doubling the Gaussian changes the value at 100 K by 11%."]}}, "dielectric_response": {"method": "Perturbation theory in r²SCAN+rVV10 by our DFT code, on a shifted 2×2×2 mesh, with the ions' part from the harmonic modes at Γ. One soft mode can dominate that part in a cell.", "known_error": "These weren't checked against measurements, and defect levels in a quenched cell's gap can inflate them. In 16 cells the electronic constant was a median 7% above that of a method in VASP, and the static one 11%.", "electronic_dielectric_constant": 3.55, "static_dielectric_constant": 6.64, "mean_born_charges_e": {"H": 0.16, "N": -2.17, "Si": 2.95}}, "notes_on_the_results": {"remarks": ["One melt gave no relaxation. The relaxation stalled."]}, "run_times": ["r²SCAN+rVV10 relaxation, perturbation theory with a field and Allen–Feldman sums in our DFT code (124 atoms): 844 s on 16 vCPUs (AMD EPYC)."]}